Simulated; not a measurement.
{"formula": "HfNiRhPd", "space_group": "Pmmm", "property": "plasma frequency and Fermi velocity", "method": {"name": "r²SCAN", "program": "The DFT code and BoltzTraP2 26.3.1", "known_error": "In our tests on 28 metals, its plasma frequencies missed the measured ones by 13% in the median and were mostly too high, most of all in the magnets Fe and FeSn, at 1.7 and 2.6 times the measured."}, "notes": ["BoltzTraP2 interpolated the bands from 559 irreducible k-points. The sums over the Fermi surface are at 300 K, without spin–orbit coupling. The plasma frequency is Drude's, unscreened. All electrons are taken to have one mean free path λ, which isn't calculated. Correlations that make electrons heavier are left out.", "These are the figures of the magnetic order that is given, and can change much with that order.", "The remaining notes are on the crystal's structure and ground state.", "r²SCAN can give a metal moments that are too large, or that the real one lacks, and can choose the wrong order."], "structure": {"cell": {"a": 3.795, "b": 3.831, "c": 4.002}, "sites": [["Hf", "1a", 0, 0, 0], ["Ni", "1g", 0, 0.5, 0.5], ["Rh", "1f", 0.5, 0.5, 0], ["Pd", "1d", 0.5, 0, 0.5]], "relaxed_in": "r²SCAN", "starting_structure": "a calculated one from the Alexandria database"}, "values": {"plasma_frequency_eV": 4.14, "rms_fermi_velocity_1e5_m_per_s": 4.02, "resistivity_times_mean_free_path_1e-16_ohm_m2": 13.7, "lowest_plasma_frequency_eV": 3.85, "highest_plasma_frequency_eV": 4.35, "resistivity_times_mean_free_path_along_best_axis_1e-16_ohm_m2": 12.1, "resistivity_times_mean_free_path_along_worst_axis_1e-16_ohm_m2": 16.2, "spin_polarisation_of_current_percent": -16}, "ground_state": {"method": "r²SCAN", "program": "dft", "energy_above_hull_meV_per_atom": 27, "magnetic_order": "ferromagnetic"}, "notes_on_the_results": {"notes": ["The plasma frequency is 4.35 eV along c, 4.21 along b and 3.85 along a, with a root mean square of 4.14.", "The resistivity times λ is 12.1 × 10⁻¹⁶ Ω m² along c, 13.5 along b and 16.2 along a, with a harmonic mean of 13.7.", "The mean plasma frequency is 2.69 eV for the majority spin and 3.15 eV for the minority spin, which add in squares. In these sums the two spins have 0.09 and 0.50 states per eV and atom, with root-mean-square velocities of 6.67 and 3.32 × 10⁵ m/s. With one relaxation time, the current's spin polarisation is 16%, in favour of the minority spin."]}, "run_times": {"this_property": ["r²SCAN single point with band energies, 3 runs (4 atoms, 3,920 k-points, spin-polarised): from 22 s (bands at 221 k-points) to 28 s (bands at 559 k-points) on 16 vCPUs (AMD EPYC), summing to 72 s.", "BoltzTraP2, band interpolation and Boltzmann transport, 2 runs (4 atoms, 9 bands): 13 s (221 irreducible k-points) and 16 s (559 irreducible k-points) on 4 vCPUs (AMD EPYC).", "Together these used 21 vCPU-minutes."]}}